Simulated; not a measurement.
{"formula": "GaAlSb2", "space_group": "R3m", "property": "point defect", "of": {"defect": "V on Ga's site"}, "method": {"name": "HSE06 supercell at one k-point, with the atoms held where r²SCAN+rVV10 left them after a search in PBEsol, and corrected for its size", "program": "VASP 6.6.1, with our DFT code for the band gap and the permittivities, and pydefect 0.10.1 for the correction", "known_error": "Twelve levels of V to Ni in five semiconductors, none an oxide or halide, lay 0.2 eV too near the valence band on average and up to 0.75."}, "notes": ["Charges from +2 to −4 were calculated, in a supercell of 48 atoms whose images lie 11.5 Å apart. There, at one mean-value k-point, away from Γ, VASP relaxed 37 defect structures with PBEsol, and then, with r²SCAN+rVV10, the best at each charge that the defect held. A relaxation stops, often at its first step in the second functional, once it is predicted to gain under 4 meV more in the first or 8 meV in the second, and that gain is counted. One that runs out of steps may have up to 50 meV left. The size correction (after Kumagai and Oba) uses a static permittivity of 13.6 to 13.8 by axis.", "Where V has a partly filled d or f shell, its levels are less sure, since its structures and spins are r²SCAN's, and a hybrid too can misplace such a shell.", "Only the nearest neighbours are listed, so longer bonds may be left out.", "The remaining notes are on the crystal's structure and ground state.", "Without spin–orbit coupling, a narrow gap in r²SCAN+rVV10 of a compound of Sb, Te, Hg or Tl can be too wide as well as too narrow.", "With spin–orbit coupling a gap in r²SCAN+rVV10 is usually too narrow, so it needn't be nearer the real one than the gap without."], "structure": {"cell": {"a": 4.338, "c": 21.234}, "sites": [["Ga", "3a", 0, 0, 0], ["Al", "3a", 0, 0, 0.4997], ["Sb", "3a", 0, 0, 0.1246], ["Sb", "3a", 0, 0, 0.6253]], "relaxed_in": "r²SCAN+rVV10", "starting_structure": "a calculated one from the Materials Project"}, "values": {"host_band_gap_eV": 1.05, "stable_charges": [0, -1], "transition_levels": [{"charges": "0/-1", "above_valence_band_eV": 0.73, "below_conduction_band_eV": 0.32}]}, "ground_state": {"method": "r²SCAN+rVV10", "program": "our DFT code", "energy_above_hull_meV_per_atom": 3, "magnetic_order": "none"}, "notes_on_the_results": {"notes": ["VASP then ran HSE06 on two of the defect's structures and on the perfect cell, with the atoms held. Those are the states that were stable in r²SCAN or might become so, and the hybrid hasn't tested any other charge. The valence-band top is the perfect cell's highest level, moved by r²SCAN's step from its k-point to the true top, and the gap of 1.0 eV is HSE06's by our DFT code. These values leave out spin–orbit coupling, which narrows the ground state's gap by 0.21 eV.", "As the Fermi level rises through the gap, the defect's charge goes from 0 to −1. (0/−1) lies 0.73 eV above the valence-band top and 0.32 eV below the conduction-band bottom. No positive state was found to be stable in the gap.", "Counting from the valence-band top, the study from r²SCAN+rVV10's energies, in the same gap, has (0/−1) at 0.83 eV.", "At a charge of 0, with two unpaired electrons and 87% of the atoms' spin on one V, it has 4 Sb at 2.66 to 2.68 Å, where Ga had 4 Sb at 2.65 Å. At a charge of −1, with three unpaired electrons and 91% of the atoms' spin on one V, it has 4 Sb at 2.67 Å, where Ga had 4 Sb at 2.65 Å."]}, "run_times": {"this_property": ["Our DFT code, r²SCAN single point, 2 runs (4 atoms): 5 s (108 k-points) and 8 s (392 k-points) on 4 vCPUs (AMD EPYC).", "Our DFT code, r²SCAN single point with band energies, 4 runs (4 atoms, 196 k-points): from 6 s (bands at 4 k-points) to 12 s (bands at 98 k-points) on 4 vCPUs, summing to 32 s.", "Our DFT code, HSE06 single point with band energies (4 atoms, 108 k-points, bands at 1 k-point): 20 s on 16 vCPUs (AMD EPYC).", "Our DFT code, r²SCAN DFPT Γ-point phonons, permittivity and Born charges with their ground state (4 atoms, 392 k-points, further k-points of its own for the field's response): 2.6 min on 4 vCPUs (Intel Xeon 6975P-C).", "pydefect, finite-size charge corrections, 37 runs: 2 to 3 s each on 4 vCPUs, summing to 79 s.", "Its runs, timed or not, include those on the perfect crystal, and the semilocal search for the defect's structures."]}}